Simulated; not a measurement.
{"film": "hydrogenated amorphous silicon carbide (SiC:H) with 42% H", "guest": "Y", "charge": "+1", "method": "Plane-wave PAW DFT in our DFT code, at Γ, in fixed periodic cells with one added atom of the guest. Many starts were proposed by a learned potential, and r²SCAN found every structure here, with a cutoff of 330 eV, coarse grids and a held total spin. Energies are single points at those structures, with a free spin and the program's search for lower electronic states, in r²SCAN, r²SCAN+rVV10 and PBEsol at 570 eV, and in HSE06 and DD-PBE0 at 510 eV. (The cutoffs are smooth, and the program's warnings quote their upper ends, 10% higher.) Another method may prefer another site, spin or path than r²SCAN's. DD-PBE0 is PBE0 with 1/ε∞ of exact exchange, here 0.24. A full shell with a wide gap was tested for a magnetic state only in r²SCAN. There is no spin–orbit coupling, and no thermal or zero-point term. A cell's highest filled and lowest empty Kohn–Sham levels are given where they lie at the guest, shifted for its images, which can put them outside the gap.", "cells": "The film is modelled by 5 periodic cells, with no surface, which were chosen from 12 for a low energy and a wide gap. Each was built from chosen groups, with no dangling bond, by Wooten, Winer and Weaire's bond switching on our own rough springs, at a chosen 1.95 g/cm³, so its chemistry is assumed, and a deposited film has more defects. The learned potential PET-MAD-S 1.6 then relaxed each, with or without a brief anneal, and kept whichever of 70 or more local disturbances lowered it, and r²SCAN+rVV10 relaxed it to zero stress. This record uses 3 of them.", "check_against_measurements": "This film and charge haven't been checked. In the method's main check, which it missed, singly charged ions' barriers in SiO₂ and As₂Se₃ were about a quarter too low. Six looser comparisons were from 56% too low to 31% too high, and four disputed or doubtful measurements were missed by factors of 2 to 9.", "known_errors": "Cells' barriers scatter by a median 21% of their mean. A missed chain leaves a barrier too high, and a missed site too low. Searched twice as hard from another seed, 11 barriers under 2.8 eV moved by a mean of 7% (37% at worst). Higher ones are usually too high: 11 moved by a mean of 12% (39% at worst), mostly downwards. The RPA, at r²SCAN's structures, differed from 113 full shells' barriers by a mean of 4%, and VASP's r²SCAN from 14 barriers by 1%. In cells four times as large, 9 barriers at charge +1 moved by a mean of 1.4%, and 3 other saddles weren't found again. Real films have rarer and deeper traps, and other defects, than a few small cells do.", "film_alone": {"atoms_in_a_cell": {"Si": 40, "C": 44, "H": 60}, "density_g_per_cm3": 1.98, "r²SCAN_permittivity_at_Γ_as_a_median_of_three_cells": {"static": 5.76, "optical": 4.25}, "gap_at_Γ_eV": {"r²SCAN": 3.09, "r²SCAN+rVV10": 3.06, "PBEsol": 2.67, "HSE06": 3.7, "DD-PBE0": 4.37}}, "definitions": "A cell's barrier is the highest top on the lowest chain of hops found that takes the guest from its lowest site to a site at least 10 Å away, and counts from the lowest site. The search, in r²SCAN, pulled the guest from the low sites in many directions, ran elastic bands between some of them, converged the saddles that mattered, and relaxed to both sides of each. The other methods were run only at the first site and r²SCAN's one or two highest tops, so they can miss their own highest. It's that atom's own barrier, with no field and no other defect. The charge is the whole cell's, and the barrier has no correction for its images. The film's strain energy is that of its atoms as they stand, with the guest taken away, over the untouched film. Its lasting change compares the last site with the first, each emptied and relaxed. Two of the film's atoms count as bonded up to 0.33 Å over their covalent radii's sum, unless both are Si, Ge, B or P and they share two or more N, O or C neighbours. A bond is listed as broken or made only if their distance also changes by over 0.5 Å, and a metal's contacts with metals, Si or Ge aren't listed.", "this_charge's_mean_energy_over_the_stablest_at_mid-gap_eV": {"r²SCAN": 0.0, "HSE06": 0.0}, "mean_barrier_eV": {"r²SCAN": 3.02, "r²SCAN+rVV10": 3.02, "PBEsol": 2.81, "HSE06": 3.12, "DD-PBE0": 3.12}, "methods_spread_percent_of_r²SCAN's": 10, "methods_agree_on_the_cells'_order": true, "rates": {"about": "log₁₀ of the rate a second of such a move, from each method's mean barrier, with an assumed prefactor of 10¹³ a second, no field, and the film and the charge unchanged. An error of 0.2 eV is 1.5 powers of ten at 400 °C.", "100 °C": {"r²SCAN": -27.8, "r²SCAN+rVV10": -27.8, "PBEsol": -25.0, "HSE06": -29.1, "DD-PBE0": -29.1, "r²SCAN's_slowest_and_fastest_cells": [-35.3, -22.4]}, "400 °C": {"r²SCAN": -9.6, "r²SCAN+rVV10": -9.6, "PBEsol": -8.0, "HSE06": -10.4, "DD-PBE0": -10.4, "r²SCAN's_slowest_and_fastest_cells": [-13.8, -6.6]}}, "by_cell": {"cell 1": {"search": "5 paths that a learned potential proposed, 283 pulls (16 of them drawing together atoms of the film that had lost a bond) and 14 bands met 134 sites and 43 converged saddles, in 14,195 force calls, of which the last 4,008 gained little or nothing.", "barrier_eV": {"r²SCAN": 2.62, "r²SCAN+rVV10": 2.65, "PBEsol": 2.39, "HSE06": 2.67, "DD-PBE0": 2.67}, "r²SCAN": {"lowest_site": {"film's_bonds_changed": {"broken": {"C–H": 1}}, "neighbours_Å": "H 2.00, H 2.18, H 2.30, C 2.39, H 2.53, C 2.65, Si 2.93", "cell's_moment_μB": 0, "film's_strain_energy_eV": 4.92, "atoms_within_3.6_Å_of_the_guest_xyz": "H 1.09 0.64 1.55; H 1.11 1.75 -0.68; H 1.65 -0.46 -1.53; C -0.04 -2.34 -0.47; H -1.49 1.99 -0.48; C -2.38 -1.07 0.44; C -1.69 1.47 -1.43; H 0.76 -1.59 2.32; Si -2.60 -0.21 -1.34; Si -1.08 -2.55 1.02; Si 1.21 0.05 -2.89; H 3.18 0.45 -0.35; C -0.21 -2.00 2.64; Si -0.42 1.86 -2.77; H -0.77 3.29 0.81; Si 1.03 3.23 -0.95; Si -1.35 -2.75 -1.74"}, "highest_top": {"distance_from_the_lowest_site_Å": 8.2, "film's_bonds_changed_since_then": {"broken": {"C–H": 1}, "made": {"C–H": 1}}, "neighbours_Å": "H 1.93, H 1.98, H 2.19, H 2.23, H 2.53, H 2.56, H 2.58, C 3.02", "cell's_moment_μB": 0, "lowest_empty_level": {"over_the_film's_valence_edge_eV": 1.55, "share_on_the_guest": 0.46}, "film's_strain_energy_eV": 5.39, "atoms_within_3.6_Å_of_the_guest_xyz": "H 0.54 -1.30 1.31; H 1.79 -0.45 0.73; H -1.80 -0.28 -1.22; H -1.04 -1.40 1.41; H 1.35 1.62 1.39; H -1.78 1.78 0.43; H 0.57 0.61 -2.44; C -2.13 -1.20 1.22; Si 2.87 0.21 -0.14; H -0.29 -0.90 -2.84; C 0.66 -0.37 -2.92; C 2.24 1.70 -1.10; Si -2.84 -1.20 -0.52; Si 1.62 2.72 0.34; H -0.27 -3.02 -1.04; C -2.77 1.68 0.90; H -0.71 3.26 -0.49; H 1.65 -3.08 -0.32; C -0.05 3.53 0.33; Si -2.78 0.30 2.17; H -0.55 3.28 1.27"}, "hops": [{"top_eV": 2.4, "neighbours_at_the_top_Å": "H 2.05, H 2.34, H 2.45, C 2.49, H 2.69, C 2.92", "next_site_eV": 0.63, "neighbours_there_Å": "H 1.99, H 2.17, H 2.39, H 2.40, C 2.87, Si 2.90", "guest_moves_Å": 0.4, "film's_largest_move_Å": 3.4, "lesser_sites_passed": 1}, {"top_eV": 2.37, "neighbours_at_the_top_Å": "H 1.98, H 2.06, H 2.27, H 2.35, H 2.51, C 2.65, C 3.10", "next_site_eV": 1.11, "neighbours_there_Å": "H 1.92, H 2.17, H 2.37, C 2.44, H 2.45, H 2.48, C 2.53", "guest_moves_Å": 1.7, "film's_largest_move_Å": 2.6}, {"top_eV": 1.56, "neighbours_at_the_top_Å": "H 1.94, H 2.07, H 2.12, C 2.40, C 2.63", "next_site_eV": 0.97, "neighbours_there_Å": "H 1.94, H 2.09, H 2.22, H 2.25, H 2.34, C 2.38, H 2.48, C 3.06, Si 3.25", "guest_moves_Å": 1.8, "film's_largest_move_Å": 2.7}, {"top_eV": 2.4, "neighbours_at_the_top_Å": "H 1.92, H 2.04, H 2.10, H 2.10, H 2.25", "next_site_eV": 1.55, "neighbours_there_Å": "H 1.95, H 2.02, H 2.18, H 2.23, H 2.32, H 2.37, H 2.46, H 2.50, C 3.04", "guest_moves_Å": 4.5, "film's_largest_move_Å": 1.8, "lesser_sites_passed": 3}, {"top_eV": 2.62, "neighbours_at_the_top_Å": "H 1.93, H 1.98, H 2.19, H 2.23, H 2.53, H 2.56, H 2.58, C 3.02", "next_site_eV": 2.14, "neighbours_there_Å": "H 1.93, H 2.15, H 2.19, H 2.35, H 2.43, H 2.51, H 2.52, H 2.64", "guest_moves_Å": 2.8, "film's_largest_move_Å": 2.8}, {"top_eV": 2.49, "neighbours_at_the_top_Å": "H 1.93, H 2.10, H 2.23, H 2.31, H 2.41, H 2.55", "next_site_eV": 2.13, "neighbours_there_Å": "H 1.93, H 2.13, H 2.22, H 2.23, H 2.36, H 2.38, H 2.50, H 2.54, H 2.57", "guest_moves_Å": 2.5, "film's_largest_move_Å": 0.8}], "film's_bonds_changed_at_the_end": {"broken": {"C–H": 1}, "made": {"C–H": 1}}, "lasting_change_in_the_film_eV": 2.76}}, "cell 2": {"search": "4 paths that a learned potential proposed, 248 pulls (63 of them drawing together atoms of the film that had lost a bond) and 9 bands met 145 sites and 29 converged saddles, in 11,531 force calls, of which the last 7,467 gained little or nothing.", "barrier_eV": {"r²SCAN+rVV10": 3.53, "PBEsol": 3.52, "HSE06": 3.8, "DD-PBE0": 3.8}, "r²SCAN": {"lowest_site": {"film's_bonds_changed": {"broken": {"Si–C": 4}, "made": {"Si–Si": 1, "C–C": 1}}, "neighbours_Å": "H 2.10, H 2.26, C 2.28, C 2.49, H 2.64, Si 2.82, Si 3.00", "cell's_moment_μB": 0, "lowest_empty_level": {"over_the_film's_valence_edge_eV": 1.54, "share_on_the_guest": 0.29}, "film's_strain_energy_eV": 3.01, "atoms_within_3.6_Å_of_the_guest_xyz": "H -0.03 1.98 0.69; H -1.65 -0.46 1.47; C 0.32 1.22 -1.90; C 2.24 0.50 0.98; H -1.46 -1.95 -1.01; Si 1.40 2.09 1.24; Si 2.59 -1.11 0.19; C -1.17 -2.58 -0.17; H -1.69 2.27 -0.55; Si 0.71 -2.89 -0.35; H 0.06 -0.36 3.07; Si -1.90 -1.96 1.46; H -2.43 -0.73 -1.90; Si -0.29 0.03 -3.18; H -1.31 0.76 2.90; Si -0.87 2.68 -1.77; C -0.45 0.50 3.53"}, "highest_top": {"distance_from_the_lowest_site_Å": 6.8, "film's_bonds_changed_since_then": {"broken": {"Si–Si": 1, "C–C": 1, "C–H": 1}, "made": {"Si–C": 4}}, "neighbours_Å": "H 1.90, H 2.06, H 2.14, H 2.23, H 2.31, H 2.44, H 2.57, H 2.61", "cell's_moment_μB": 0, "highest_filled_level": {"over_the_film's_valence_edge_eV": 0.33, "share_on_the_guest": 0.03}, "lowest_empty_level": {"over_the_film's_valence_edge_eV": 1.64, "share_on_the_guest": 0.4}, "film's_strain_energy_eV": 5.36, "atoms_within_3.6_Å_of_the_guest_xyz": "H -1.08 1.04 -1.17; H -1.12 -1.11 -1.32; H 2.07 0.54 0.17; H 1.50 0.01 -1.65; H -2.23 -0.44 0.39; H -0.75 2.23 0.67; H -0.33 1.31 2.19; C -1.12 1.73 1.58; H 1.29 0.58 2.20; H 0.36 -2.35 1.70; Si -2.60 0.60 1.47; C 1.91 0.14 -2.65; Si -0.91 -2.49 -1.93; C 1.49 -0.18 2.95; Si 3.35 -0.26 0.45; H 0.42 3.21 -1.15; Si 1.61 -1.97 2.45"}, "hops": [{"top_eV": 2.78, "neighbours_at_the_top_Å": "H 2.12, C 2.31, C 2.35, C 2.50, H 2.57, Si 2.79", "next_site_eV": 0.91, "neighbours_there_Å": "H 2.03, H 2.21, H 2.23, H 2.27, C 2.30, C 2.56", "guest_moves_Å": 0.8, "film's_largest_move_Å": 1.6}, {"top_eV": 3.24, "neighbours_at_the_top_Å": "H 2.06, H 2.16, H 2.17, H 2.21, H 2.24, H 2.43, C 2.45", "next_site_eV": 1.1, "neighbours_there_Å": "H 2.09, H 2.14, H 2.27, H 2.28, H 2.33, H 2.35, C 2.38, H 2.39, H 2.39", "guest_moves_Å": 4.6, "film's_largest_move_Å": 2.4, "lesser_sites_passed": 3}, {"neighbours_at_the_top_Å": "H 1.90, H 2.06, H 2.14, H 2.23, H 2.31, H 2.44, H 2.57, H 2.61", "next_site_eV": 1.57, "neighbours_there_Å": "H 1.92, H 2.14, H 2.16, C 2.29, C 2.85", "guest_moves_Å": 4.4, "film's_largest_move_Å": 4.2, "lesser_sites_passed": 3}, {"top_eV": 3.28, "neighbours_at_the_top_Å": "H 1.89, H 2.18, H 2.20, H 2.22, H 2.53, H 2.54, C 2.88", "next_site_eV": 1.2, "neighbours_there_Å": "H 1.98, H 2.09, H 2.19, C 2.33, H 2.65, H 2.74", "guest_moves_Å": 0.8, "film's_largest_move_Å": 2.9, "lesser_sites_passed": 2}, {"top_eV": 3.21, "neighbours_at_the_top_Å": "H 1.98, H 1.98, H 2.15, H 2.40, H 2.57, H 2.70", "next_site_eV": 1.41, "neighbours_there_Å": "H 1.93, H 2.24, H 2.26, H 2.30, H 2.63, H 2.67", "guest_moves_Å": 2.3, "film's_largest_move_Å": 3.0, "lesser_sites_passed": 2}, {"top_eV": 3.06, "neighbours_at_the_top_Å": "H 2.13, H 2.18, H 2.26, H 2.45, C 2.54", "next_site_eV": 1.56, "neighbours_there_Å": "H 2.10, H 2.11, H 2.18, C 2.42, Si 2.54, C 2.66, Si 3.19", "guest_moves_Å": 2.8, "film's_largest_move_Å": 2.0, "lesser_sites_passed": 2}], "film's_bonds_changed_at_the_end": {"broken": {"Si–C": 1, "Si–Si": 1, "Si–H": 1, "C–C": 1, "C–H": 1}, "made": {"Si–C": 4, "Si–H": 1, "C–H": 1}}, "lasting_change_in_the_film_eV": -0.61}}, "cell 3": {"search": "11 paths that a learned potential proposed, 552 pulls (88 of them drawing together atoms of the film that had lost a bond) and 19 bands met 277 sites and 96 converged saddles, in 31,274 force calls, of which the last 7,661 gained little or nothing.", "barrier_eV": {"r²SCAN": 2.86, "r²SCAN+rVV10": 2.87, "PBEsol": 2.52, "HSE06": 2.88, "DD-PBE0": 2.9}, "r²SCAN": {"lowest_site": {"film's_bonds_changed": {"broken": {"Si–H": 2, "C–H": 1}, "made": {"Si–H": 2}}, "neighbours_Å": "H 2.00, H 2.20, H 2.28, H 2.31, C 2.34, H 2.38, H 2.41, H 2.65, H 2.65", "cell's_moment_μB": 0, "lowest_empty_level": {"over_the_film's_valence_edge_eV": 1.96, "share_on_the_guest": 0.32}, "film's_strain_energy_eV": 4.48, "atoms_within_3.6_Å_of_the_guest_xyz": "H -1.72 0.88 -0.54; H 1.78 -0.96 -0.85; H 0.17 1.44 1.76; H -1.49 -1.21 -1.29; C 0.45 -1.97 1.17; H 0.26 -1.57 -1.77; H -1.50 -0.38 1.85; H 0.54 2.33 -1.15; H 2.06 1.40 -0.91; C 1.45 2.22 -0.54; C -0.79 -1.83 -1.90; Si -1.10 -1.84 2.14; Si 1.23 2.46 1.31; Si 1.95 -1.45 2.18; Si 2.99 -1.82 -0.46"}, "highest_top": {"distance_from_the_lowest_site_Å": 9.3, "film's_bonds_changed_since_then": {"made": {"C–H": 1}}, "neighbours_Å": "H 2.03, H 2.07, H 2.20, H 2.40, H 2.56, C 2.56", "cell's_moment_μB": 0, "highest_filled_level": {"over_the_film's_valence_edge_eV": 0.95, "share_on_the_guest": 0.29}, "film's_strain_energy_eV": 1.67, "atoms_within_3.6_Å_of_the_guest_xyz": "H 1.62 -0.80 -0.93; H 0.76 0.66 1.82; H -1.43 -1.52 -0.70; H -0.22 -1.89 1.47; H -1.09 2.30 0.18; C -1.74 1.69 0.83; C -2.25 -1.32 0.01; Si -0.87 0.81 2.36; Si 1.90 -2.23 -0.38; H -0.51 -1.39 -2.56; Si -3.01 0.43 0.07; Si -1.69 -1.81 1.79; H 1.34 -2.24 1.98; H 2.98 1.08 -0.88; H -0.19 -3.40 -0.04; C 0.43 -3.32 -0.94"}, "hops": [{"top_eV": 2.29, "neighbours_at_the_top_Å": "H 2.04, H 2.19, C 2.19, H 2.24, H 2.33, H 2.48, H 2.53, H 2.77", "next_site_eV": 1.88, "neighbours_there_Å": "H 2.17, H 2.22, C 2.24, H 2.28, H 2.38, H 2.57, H 2.58, H 2.69, Si 2.76", "guest_moves_Å": 0.3, "film's_largest_move_Å": 3.3}, {"top_eV": 2.85, "top_is": "the highest point of a pull or a band, as no saddle converged", "neighbours_at_the_top_Å": "H 2.18, H 2.28, H 2.28, H 2.39, C 2.44, H 2.44, H 2.45, H 2.52, H 2.56", "next_site_eV": 2.52, "neighbours_there_Å": "H 2.08, H 2.29, H 2.37, H 2.42, H 2.46, H 2.55, H 2.76, C 3.02", "guest_moves_Å": 2.9, "film's_largest_move_Å": 1.3, "lesser_sites_passed": 1}, {"top_eV": 2.65, "neighbours_at_the_top_Å": "H 2.04, H 2.37, H 2.57, H 2.58, H 2.63, H 2.67", "next_site_eV": 2.31, "neighbours_there_Å": "H 2.15, H 2.28, H 2.28, H 2.29, H 2.40, H 2.49, H 2.79", "guest_moves_Å": 2.5, "film's_largest_move_Å": 1.0}, {"top_eV": 2.78, "neighbours_at_the_top_Å": "H 2.04, H 2.27, H 2.35, H 2.38, H 2.50, H 2.52, H 2.72", "next_site_eV": 1.72, "neighbours_there_Å": "H 1.98, H 2.28, H 2.33, H 2.42, H 2.47, H 2.50, H 2.60, H 2.62, Si 2.82", "guest_moves_Å": 3.3, "film's_largest_move_Å": 2.9, "lesser_sites_passed": 1}, {"top_eV": 2.54, "neighbours_at_the_top_Å": "H 1.93, H 2.35, H 2.38, H 2.42, Si 2.67", "next_site_eV": 1.14, "neighbours_there_Å": "H 1.99, H 2.24, H 2.26, H 2.33, C 2.77, C 2.80, Si 2.99, Si 3.07", "guest_moves_Å": 2.8, "film's_largest_move_Å": 1.8, "lesser_sites_passed": 1}, {"top_eV": 2.86, "neighbours_at_the_top_Å": "H 2.03, H 2.07, H 2.20, H 2.40, H 2.56, C 2.56", "next_site_eV": 1.54, "neighbours_there_Å": "H 1.97, H 2.19, H 2.36, H 2.42, H 2.45, Si 2.77", "guest_moves_Å": 3.0, "film's_largest_move_Å": 2.9}], "film's_bonds_changed_at_the_end": {"broken": {"Si–H": 1}, "made": {"C–H": 1}}, "lasting_change_in_the_film_eV": -4.15}}}, "doubts": ["Some of these results are doubtful; see the notes after them."], "notes_on_the_results": {"doubts": ["In cell 1 the guest leaves the film damaged, so a lower way probably exists, which may be a collective one.", "In cell 2 the guest leaves the film damaged, so a lower way probably exists, which may be a collective one."]}, "run_times": ["further relaxations at one charge, in r²SCAN at the searches' cutoff, in our DFT code, 3 runs (145 atoms): 2,014 to 2,410 s each on 8 vCPUs (Intel Xeon).", "a stretch of the search for hops, in r²SCAN at the searches' cutoff, in our DFT code, 11 runs (145 atoms): 5 to 8,485 s each on 16 vCPUs (AMD EPYC, AMD EPYC 9755, Intel Xeon, Intel Xeon 6975P-C).", "searches for saddles and their ends with a learned potential, and not DFT, 6 runs (145 atoms): 284 to 650 s each on one shared H100.", "saddles from proposed paths, in r²SCAN at the searches' cutoff, in our DFT code, 3 runs (145 atoms): 1,571 to 13,641 s each on 8 vCPUs (AMD EPYC, Intel Xeon).", "bands that could complete a lower chain, in r²SCAN at the searches' cutoff, in our DFT code, 4 runs (145 atoms): 25 to 80 s each on one H100.", "single points in r²SCAN, with the search for lower states, in our DFT code, 12 runs (144 to 145 atoms): 97 to 1,448 s each on 8 vCPUs (AMD EPYC, AMD EPYC 9755, Intel Xeon).", "single points in r²SCAN, then r²SCAN+rVV10, then PBEsol, with the search for lower states, in our DFT code, 8 runs (145 atoms): 142 to 429 s each on 8 vCPUs (AMD EPYC 9755, Intel Xeon).", "single points in HSE06, then DD-PBE0, with the search for lower states, in our DFT code, 8 runs (145 atoms): 23 to 41 s each on one H100.", "relaxations of the film with the guest taken out, in r²SCAN at the searches' cutoff, in our DFT code, 3 runs (144 atoms): 215 to 1,005 s each on 4 vCPUs (AMD EPYC 9755, Intel Xeon).", "a stretch of the search for hops, in r²SCAN at the searches' cutoff, in our DFT code, 2 runs (145 atoms): 403 to 725 s each on one H100."]}